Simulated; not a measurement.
{"formula": "CaFe2Sb2(PO4)6", "space_group": "R-3", "property": "infrared spectrum", "method": {"name": "r²SCAN+U (U = 2.5 eV on Fe), from the harmonic vibrations at Γ and the Born charges, with those charges from Berry phases, and with the electronic permittivity in HSE06", "program": "dft", "known_error": "In our tests of r²SCAN on 200 measured infrared and Raman lines of 41 crystals, half of the frequencies were within 1.6% and nine in ten within 7%, soft ones worst, but no intensity was compared with a measurement; none of those tests was on a magnet."}, "notes": ["In our tests HSE06's electronic permittivity was 5% below the measured one in MnO, and 7 to 25% below PBEsol+U's in four oxides.", "By symmetry, the optical modes are 17Ag + 17Eg, seen in Raman spectra alone; and 17Au + 17Eu, seen in infrared spectra alone.", "Only a few kinds of bond are examined in naming a mode's motion, so it may also stretch others.", "The lines are at their harmonic, transverse frequencies. Stability away from Γ wasn't calculated. Intensities are areas, averaged over directions and for a mole of the formula as it's written. A relative one has the largest as 100, and is null where symmetry forbids the line. Brackets give the direction of the field that is absorbed. Only the main shares of the kinetic energy are given.", "The values leave out spin–orbit coupling.", "The remaining notes are on the crystal's structure and ground state.", "In our tests on oxides, the gap in r²SCAN with a U missed measured ones by 0.5 eV on average, and was about as often too wide as too narrow.", "r²SCAN+U can choose the wrong magnetic order, or give one to a crystal that really has none."], "structure": {"cell": {"a": 8.283, "c": 22.412}, "sites": [["Ca", "3a", 0, 0, 0], ["Fe", "6c", 0, 0, 0.147], ["Sb", "6c", 0, 0, 0.351], ["P", "18f", 0.0028, 0.2924, 0.7498], ["O", "18f", 0.0087, 0.8055, 0.1928], ["O", "18f", 0.0337, 0.1985, 0.0843], ["O", "18f", 0.0828, 0.2255, 0.6978], ["O", "18f", 0.0873, 0.2219, 0.4008]], "relaxed_in": "r²SCAN+U (U = 2.5 eV on Fe)", "starting_structure": "a calculated one from the Materials Project"}, "values": {"infrared_active_lines": 34, "strongest_line_cm-1": 997, "its_intensity_km_per_mol": 6859, "total_intensity_km_per_mol": 32036, "highest_polar_longitudinal_frequency_cm-1": 1300, "lines": [{"frequency_cm-1": 82, "symmetry": "Eg", "relative_intensity": null, "raman_active": true, "kinetic_energy": "O 88%", "motion": "turns PO₄ groups"}, {"frequency_cm-1": 93, "symmetry": "Eu (⊥ c)", "relative_intensity": 1, "raman_active": false, "kinetic_energy": "Ca 45%, O 41%"}, {"frequency_cm-1": 116, "symmetry": "Ag", "relative_intensity": null, "raman_active": true, "kinetic_energy": "Sb 48%, O 46%"}, {"frequency_cm-1": 124, "symmetry": "Au (∥ c)", "relative_intensity": 0, "raman_active": false, "kinetic_energy": "O 65%"}, {"frequency_cm-1": 134, "symmetry": "Eu (⊥ c)", "relative_intensity": 0, "raman_active": false, "kinetic_energy": "O 52%, Ca 33%"}, {"frequency_cm-1": 142, "symmetry": "Eg", "relative_intensity": null, "raman_active": true, "kinetic_energy": "O 42%, Fe 21%, Sb 20%"}, {"frequency_cm-1": 150, "symmetry": "Eg", "relative_intensity": null, "raman_active": true, "kinetic_energy": "O 65%, Sb 24%"}, {"frequency_cm-1": 171, "symmetry": "Eu (⊥ c)", "relative_intensity": 1, "raman_active": false, "kinetic_energy": "O 41%, Fe 24%"}, {"frequency_cm-1": 179, "symmetry": "Ag", "relative_intensity": null, "raman_active": true, "kinetic_energy": "O 58%, P 18%, Fe 16%"}, {"frequency_cm-1": 184, "symmetry": "Au (∥ c)", "relative_intensity": 0, "raman_active": false, "kinetic_energy": "O 68%, P 26%", "motion": "shifts PO₄ groups"}, {"frequency_cm-1": 187, "symmetry": "Eg", "relative_intensity": null, "raman_active": true, "kinetic_energy": "O 47%, Fe 26%"}, {"frequency_cm-1": 197, "symmetry": "Ag", "relative_intensity": null, "raman_active": true, "kinetic_energy": "O 62%, P 24%", "motion": "shifts PO₄ groups"}, {"frequency_cm-1": 211, "symmetry": "Au (∥ c)", "relative_intensity": 10, "raman_active": false, "kinetic_energy": "O 47%, Ca 37%"}, {"frequency_cm-1": 220, "symmetry": "Eu (⊥ c)", "relative_intensity": 14, "raman_active": false, "kinetic_energy": "O 80%", "motion": "turns PO₄ groups"}, {"frequency_cm-1": 223, "symmetry": "Eg", "relative_intensity": null, "raman_active": true, "kinetic_energy": "O 76%, P 18%", "motion": "shifts PO₄ groups"}, {"frequency_cm-1": 226, "symmetry": "Ag", "relative_intensity": null, "raman_active": true, "kinetic_energy": "O 67%, Fe 28%", "motion": "turns PO₄ groups"}, {"frequency_cm-1": 244, "symmetry": "Eu (⊥ c)", "relative_intensity": 9, "raman_active": false, "kinetic_energy": "O 65%, P 16%", "motion": "shifts PO₄ groups"}, {"frequency_cm-1": 245, "symmetry": "Au (∥ c)", "relative_intensity": 5, "raman_active": false, "kinetic_energy": "O 68%, Sb 23%"}, {"frequency_cm-1": 246, "symmetry": "Ag", "relative_intensity": null, "raman_active": true, "kinetic_energy": "O 69%, Fe 17%"}, {"frequency_cm-1": 250, "symmetry": "Ag", "relative_intensity": null, "raman_active": true, "kinetic_energy": "O 73%, P 16%", "motion": "shifts PO₄ groups"}, {"frequency_cm-1": 255, "symmetry": "Au (∥ c)", "relative_intensity": 0, "raman_active": false, "kinetic_energy": "O 79%", "motion": "turns PO₄ groups"}, {"frequency_cm-1": 269, "symmetry": "Eu (⊥ c)", "relative_intensity": 4, "raman_active": false, "kinetic_energy": "O 74%, Fe 17%"}, {"frequency_cm-1": 287, "symmetry": "Eg", "relative_intensity": null, "raman_active": true, "kinetic_energy": "O 78%", "motion": "turns PO₄ groups"}, {"frequency_cm-1": 302, "symmetry": "Au (∥ c)", "relative_intensity": 0, "raman_active": false, "kinetic_energy": "O 62%"}, {"frequency_cm-1": 316, "symmetry": "Eu (⊥ c)", "relative_intensity": 4, "raman_active": false, "kinetic_energy": "O 76%"}, {"frequency_cm-1": 318, "symmetry": "Au (∥ c)", "relative_intensity": 0, "raman_active": false, "kinetic_energy": "O 46%"}, {"frequency_cm-1": 325, "symmetry": "Eg", "relative_intensity": null, "raman_active": true, "kinetic_energy": "O 64%"}, {"frequency_cm-1": 343, "symmetry": "Ag", "relative_intensity": null, "raman_active": true, "kinetic_energy": "O 67%, Sb 16%"}, {"frequency_cm-1": 348, "symmetry": "Eu (⊥ c)", "relative_intensity": 29, "raman_active": false, "kinetic_energy": "O 71%"}, {"frequency_cm-1": 356, "symmetry": "Eg", "relative_intensity": null, "raman_active": true, "kinetic_energy": "O 75%"}, {"frequency_cm-1": 360, "symmetry": "Au (∥ c)", "relative_intensity": 24, "raman_active": false, "kinetic_energy": "O 72%, Fe 17%"}, {"frequency_cm-1": 369, "symmetry": "Ag", "relative_intensity": null, "raman_active": true, "kinetic_energy": "O 79%, P 19%", "motion": "shifts PO₄ groups"}, {"frequency_cm-1": 371, "symmetry": "Eu (⊥ c)", "relative_intensity": 6, "raman_active": false, "kinetic_energy": "O 86%", "motion": "bends PO₄ groups"}, {"frequency_cm-1": 408, "symmetry": "Eg", "relative_intensity": null, "raman_active": true, "kinetic_energy": "O 93%", "motion": "bends PO₄ groups"}, {"frequency_cm-1": 409, "symmetry": "Au (∥ c)", "relative_intensity": 0, "raman_active": false, "kinetic_energy": "O 81%", "motion": "bends PO₄ groups"}, {"frequency_cm-1": 410, "symmetry": "Ag", "relative_intensity": null, "raman_active": true, "kinetic_energy": "O 97%", "motion": "bends PO₄ groups"}, {"frequency_cm-1": 453, "symmetry": "Ag", "relative_intensity": null, "raman_active": true, "kinetic_energy": "O 98%", "motion": "bends PO₄ groups"}, {"frequency_cm-1": 454, "symmetry": "Eu (⊥ c)", "relative_intensity": 2, "raman_active": false, "kinetic_energy": "O 95%", "motion": "bends PO₄ groups"}, {"frequency_cm-1": 468, "symmetry": "Eg", "relative_intensity": null, "raman_active": true, "kinetic_energy": "O 89%", "motion": "bends PO₄ groups"}, {"frequency_cm-1": 473, "symmetry": "Au (∥ c)", "relative_intensity": 1, "raman_active": false, "kinetic_energy": "O 95%", "motion": "bends PO₄ groups"}, {"frequency_cm-1": 534, "symmetry": "Eg", "relative_intensity": null, "raman_active": true, "kinetic_energy": "O 70%, P 29%", "motion": "bends PO₄ groups"}, {"frequency_cm-1": 538, "symmetry": "Eu (⊥ c)", "relative_intensity": 8, "raman_active": false, "kinetic_energy": "O 67%, P 31%", "motion": "bends PO₄ groups"}, {"frequency_cm-1": 558, "symmetry": "Ag", "relative_intensity": null, "raman_active": true, "kinetic_energy": "O 68%, P 31%", "motion": "bends PO₄ groups"}, {"frequency_cm-1": 563, "symmetry": "Au (∥ c)", "relative_intensity": 1, "raman_active": false, "kinetic_energy": "O 66%, P 32%", "motion": "bends PO₄ groups"}, {"frequency_cm-1": 567, "symmetry": "Eu (⊥ c)", "relative_intensity": 3, "raman_active": false, "kinetic_energy": "O 58%, P 38%", "motion": "bends PO₄ groups"}, {"frequency_cm-1": 573, "symmetry": "Au (∥ c)", "relative_intensity": 1, "raman_active": false, "kinetic_energy": "O 55%, P 38%", "motion": "bends PO₄ groups"}, {"frequency_cm-1": 583, "symmetry": "Ag", "relative_intensity": null, "raman_active": true, "kinetic_energy": "O 60%, P 33%", "motion": "bends PO₄ groups"}, {"frequency_cm-1": 593, "symmetry": "Eg", "relative_intensity": null, "raman_active": true, "kinetic_energy": "O 62%, P 30%", "motion": "bends PO₄ groups"}, {"frequency_cm-1": 611, "symmetry": "Au (∥ c)", "relative_intensity": 7, "raman_active": false, "kinetic_energy": "O 63%, P 37%", "motion": "bends PO₄ groups"}, {"frequency_cm-1": 635, "symmetry": "Eg", "relative_intensity": null, "raman_active": true, "kinetic_energy": "O 62%, P 35%", "motion": "bends PO₄ groups"}, {"frequency_cm-1": 656, "symmetry": "Eu (⊥ c)", "relative_intensity": 7, "raman_active": false, "kinetic_energy": "O 63%, P 31%", "motion": "bends PO₄ groups"}, {"frequency_cm-1": 661, "symmetry": "Ag", "relative_intensity": null, "raman_active": true, "kinetic_energy": "O 63%, P 29%", "motion": "bends PO₄ groups"}, {"frequency_cm-1": 924, "symmetry": "Eg", "relative_intensity": null, "raman_active": true, "kinetic_energy": "O 71%, P 29%", "motion": "stretches P–O antisymmetrically"}, {"frequency_cm-1": 944, "symmetry": "Eu (⊥ c)", "relative_intensity": 25, "raman_active": false, "kinetic_energy": "O 73%, P 27%", "motion": "stretches P–O antisymmetrically"}, {"frequency_cm-1": 957, "symmetry": "Ag", "relative_intensity": null, "raman_active": true, "kinetic_energy": "O 72%, P 28%", "motion": "stretches P–O antisymmetrically"}, {"frequency_cm-1": 985, "symmetry": "Au (∥ c)", "relative_intensity": 58, "raman_active": false, "kinetic_energy": "O 79%, P 20%", "motion": "stretches P–O"}, {"frequency_cm-1": 997, "symmetry": "Eu (⊥ c)", "relative_intensity": 100, "raman_active": false, "kinetic_energy": "O 76%, P 24%", "motion": "stretches P–O antisymmetrically"}, {"frequency_cm-1": 1003, "symmetry": "Eg", "relative_intensity": null, "raman_active": true, "kinetic_energy": "O 79%, P 20%", "motion": "stretches P–O"}, {"frequency_cm-1": 1046, "symmetry": "Ag", "relative_intensity": null, "raman_active": true, "kinetic_energy": "O 96%", "motion": "stretches P–O"}, {"frequency_cm-1": 1047, "symmetry": "Eu (⊥ c)", "relative_intensity": 39, "raman_active": false, "kinetic_energy": "O 78%, P 22%", "motion": "stretches P–O"}, {"frequency_cm-1": 1051, "symmetry": "Eg", "relative_intensity": null, "raman_active": true, "kinetic_energy": "O 77%, P 23%", "motion": "stretches P–O"}, {"frequency_cm-1": 1069, "symmetry": "Au (∥ c)", "relative_intensity": 21, "raman_active": false, "kinetic_energy": "O 83%, P 17%", "motion": "stretches P–O"}, {"frequency_cm-1": 1124, "symmetry": "Au (∥ c)", "relative_intensity": 1, "raman_active": false, "kinetic_energy": "O 70%, P 30%", "motion": "stretches P–O antisymmetrically"}, {"frequency_cm-1": 1136, "symmetry": "Ag", "relative_intensity": null, "raman_active": true, "kinetic_energy": "O 61%, P 39%", "motion": "stretches P–O antisymmetrically"}, {"frequency_cm-1": 1139, "symmetry": "Eu (⊥ c)", "relative_intensity": 60, "raman_active": false, "kinetic_energy": "O 64%, P 36%", "motion": "stretches P–O antisymmetrically"}, {"frequency_cm-1": 1144, "symmetry": "Eg", "relative_intensity": null, "raman_active": true, "kinetic_energy": "O 63%, P 37%", "motion": "stretches P–O antisymmetrically"}, {"frequency_cm-1": 1213, "symmetry": "Ag", "relative_intensity": null, "raman_active": true, "kinetic_energy": "O 64%, P 36%", "motion": "stretches P–O antisymmetrically"}, {"frequency_cm-1": 1258, "symmetry": "Au (∥ c)", "relative_intensity": 24, "raman_active": false, "kinetic_energy": "O 63%, P 37%", "motion": "stretches P–O antisymmetrically"}]}, "ground_state": {"method": "r²SCAN+U", "program": "dft", "energy_above_hull_meV_per_atom": 0, "magnetic_order": "antiferromagnetic"}, "notes_on_the_results": {"notes": ["The Born charges, as means over directions and each element's atoms, are 2.60 for Ca, 4.00 for Fe, 5.02 for Sb, 3.96 for P and −1.85 for O. A line's dipole needn't follow from the mean Born charges, since their principal values run from −3.44 to −0.97 for O."]}, "run_times": {"this_property": ["r²SCAN+U finite-difference Γ-point phonons with their ground state (35 atoms, 25 k-points, spin-polarised): 14 min on 16 vCPUs (AMD EPYC).", "r²SCAN+U single point with Berry-phase polarisation, 36 runs (35 atoms, 3×3×3 k-mesh, spin-polarised): 13 to 32 s each on 16 vCPUs, summing to 14 min.", "HSE06 single point (35 atoms, 9 k-points, spin-polarised): 44 s on 16 vCPUs (AMD EPYC).", "HSE06 DFPT permittivity and Born charges with their ground state (35 atoms, 9 k-points, further k-points of its own for the field's response, spin-polarised): 5.7 min on 32 vCPUs (AMD EPYC).", "Together these used 11 vCPU-hours."]}}